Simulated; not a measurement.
{"formula": "Nb5GaAs2", "space_group": "I4/mcm", "property": "optical response and colour of a metal", "method": {"name": "r²SCAN", "program": "dft", "known_error": "In our tests on 21 metals, its reflectance near 633 nm missed the measured one by 4 percentage points in the median, but by 19 to 28 in copper, TiN and AuAl₂, and in an earlier test by 38 in VN."}, "notes": ["The spectrum is that of independent particles, without local fields or spin–orbit coupling. The free electrons' damping isn't calculated, but taken as 0.1 eV. The transitions between bands are smeared by 0.1 eV, and their lifetimes, which would smooth peaks and dips, are left out.", "A reflectance is a flat surface's at normal incidence, and the colour is that of its mirror reflection in daylight. They and ε are means over polarisations. The film is free-standing and has that mean ε, and the sunlight is AM1.5G. The sphere is far smaller than the wavelength, and a value for a range is a mean over photon energy.", "The lowest plasmon is taken as the first energy at which ε₁ rises through zero with an ε₂ under 2, or under 5 if that zero is sharp. The strongest peak of energy loss can lie far higher. Over 8 eV ε₁ often grazes zero, so the plasmon can be many eV wide, and another zero could have counted. Its energy hasn't been tested against measurement."], "values": {"unscreened_plasma_energy_of_free_electrons_eV": 3.27, "least_unscreened_plasma_energy_over_polarisations_eV": 3.01, "polarisation_of_plasmon_and_onset": "along c", "lowest_plasmon_eV": 20.73, "interband_onset_eV": null, "reflectance_percent": {"450 nm": 53, "550 nm": 56, "633 nm": 57, "650 nm": 58}, "permittivity_at_633_nm": {"ε1": 1.3, "ε2": 26}, "interband_ε2": {"0.5 eV": 66, "0.75 eV": 49, "1 eV": 44, "1.25 eV": 34, "1.5 eV": 32, "2 eV": 26, "3 eV": 17, "5 eV": 11}, "colour_CIELAB": {"L*": 79, "a*": 0, "b*": 3, "C*": 3}, "sunlight_absorbed_by_an_opaque_piece_percent": 41, "daylight_through_a_10_nm_film_percent": 18, "width_of_hyperbolic_range_eV": 0.0, "absorption_of_a_small_sphere_in_water_um2_per_um3": {"400 to 700 nm": 12, "700 to 1350 nm": 3.9}, "mean_interband_ε2_from_800_to_2500_nm": 43}, "structure": {"cell": {"a": 10.142, "c": 5.149}, "sites": [["Nb", "4b", 0, 0.5, 0.25], ["Nb", "16k", 0.0759, 0.2236, 0], ["Ga", "4a", 0, 0, 0.25], ["As", "8h", 0.166, 0.666, 0]], "relaxed_in": "r²SCAN", "starting_structure": "a guess, made by putting other elements into another crystal's structure, and relaxing or resizing it with learned potentials"}, "ground_state": {"method": "r²SCAN", "program": "dft", "energy_above_hull_meV_per_atom": 0, "magnetic_order": "none"}, "notes_on_the_results": {"notes": ["The free electrons' plasma energy is 3.27 eV (3.0 across c and 3.7 along c). The plasmon is given for light polarised along c, where the crystal conducts best. That polarisation's ε₁ first rises through zero at 0.96 eV, but with an ε₂ of 49 that is too damped to count as a plasmon. The lowest zero that is sharp, or has little loss, is the plasmon at 20.73 eV.", "For light polarised along c, the ε₂ of the transitions between bands is already over 1 at 0.3 eV, the lowest energy that is looked at, so no onset is given. A clear window, in which it stays under 1 just above the plasmon, is looked for only where the plasmon lies under 5 eV.", "At 633 nm, by axis, ε is 2.3 + 27i across c and −0.54 + 26i along c.", "The absorption of a small sphere of it in water has no strong, clear peak between 0.5 and 5 eV, but rises to 44 μm² per μm³ by 5 eV. The sphere's plasmon needs ε₁ near −3.5 and a small ε₂.", "From 1.45 eV to 2.24 eV, ε₁ is negative for one polarisation and positive for another, and that is the widest of several such stretches. But to count as hyperbolic it has to be larger in size than ε₂ in both, and no such range is 0.05 eV wide. Within that stretch it comes nearest at 1.76 eV, where ε is 4.0 + 31i across c and −1.6 + 29i along c."]}, "run_times": {"this_property": ["r²SCAN single point with independent-particle optics (16 atoms, 320 k-points, 80-point k-mesh for the optics, 240 bands, k·p interpolation between the k-points): 2.3 min on 4 vCPUs (AMD EPYC)."]}}